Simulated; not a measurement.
{"reaction": "WCp2H2 + HF → WCpH2F + CpH", "what": "Exchange of Cp in bis(cyclopentadienyl)dihydridotungsten with HF, in the gas", "ligands": {"Cp": "cyclopentadienyl"}, "about": "Each species is calculated as one uncharged molecule in vacuum, in its lowest form found, whatever its form in a real solid, liquid or vapour. Molecules are chosen to fill series, and some have never been made.", "series": ["Exchange of Cp in WCp2H2 with a co-reactant, in the gas"], "method": {"program": "The DFT code, in Gaussian basis sets, with all electrons and scalar relativity (X2C).", "structures": "Shapes, conformers and spins were searched with the learned potential OrbMol-v2. The lowest few of each spin were then relaxed in PBE0-D3(BJ), which also gave the harmonic vibrations. That used x2c-TZVPPall on C and H, and the energies' basis on other atoms.", "energies": "Single points on those structures, each with a search for lower electronic states, in x2c-TZVPPall (quadruple zeta from K on) with added diffuse functions, and with no counterpoise correction. Open shells are unrestricted, and so is a singlet where that lowers it. Each species has the spin that is lowest in ωB97M-V, which is the main method. ωB97M(2) is a double hybrid. Its second-order term can fail badly for a partly filled d shell, above all in the first row.", "CCSD(T)": "On restricted Hartree–Fock orbitals, in x2c-TZVPPall, plus MP2's change on going to x2c-QZVPPall with added diffuse functions. Hf to Hg instead have cc-pwCVTZ-PP and cc-pwCVQZ-PP, with core potentials. The valence is correlated, with any shells just under it, and the rest is frozen. It isn't extrapolated to a complete basis.", "thermal_terms": "An ideal gas at 1 bar, of rigid rotors with PBE0-D3(BJ)'s unscaled harmonic vibrations. The entropy of modes under about 100 cm⁻¹ is damped by Grimme's formula. Only one conformer counts, so entropies and free energies of floppy molecules are rough. All the methods share these terms, and the spin–orbit shift.", "charges_and_bond_orders": "Intrinsic charges and spin populations come from the DFT code's own form of intrinsic atomic orbitals, and bond orders are Wiberg–Mayer indices in similar orbitals.", "spin_orbit_coupling": "Its shift is that of self-consistent two-component PBE0, in a triple-zeta basis with spin–orbit core potentials on heavy atoms. A light degenerate radical has its first-order lowering instead, and a free F, Cl or Br atom has its hydride's shift plus that lowering (an atom's from the DFT code's built-in PBE atom)."}, "check_against_measurements": "This reaction counts as unchecked, as the check had too few cases like it. On 30 measured exchange enthalpies (nearly all the mean, per ligand, of replacing all of a centre's halides, methyls or hydrides with HF or water), ωB97M-V is off by a mean of 5 kJ/mol (11%), and passes the marks that were set beforehand.", "check_of_the_search": "Of 139 random reactions that were searched again, with 2.5 times the effort and other random starts, 0 of 263 species and 2 of 32 saddles came out over 4 kJ/mol lower. The largest fall in a barrier was 41 kJ/mol (13%). The reaction enthalpies moved by a mean of 0.1 kJ/mol (0.04%). That leaves out 1 whose repeat hadn't ended.", "products_less_reactants": {"enthalpy_at_298_K_kJ_per_mol": {"ωB97M-V": 120.8, "PBE0-D3(BJ)": 127.8, "r²SCAN-D4": 105.2, "ωB97M(2)": 151.7, "CCSD(T)": 132.5}, "agreement": "The 5 values agree on its sign. They span 46 kJ/mol, or 38% of ωB97M-V's.", "its_parts_kJ_per_mol": {"ωB97M-V electronic energy": 123.3, "spin–orbit shift": -0.7, "PBE0-D3(BJ) zero-point energy": 0.5, "heating to 298 K": -2.3}, "PBE0-D3(BJ)_entropy_at_298_K_J_per_mol_K": 57, "ωB97M-V_Gibbs_energy_at_1_bar_kJ_per_mol": {"298 K": 104, "500 K": 92, "700 K": 80}, "D3(BJ)_dispersion's_part_of_PBE0's_value_kJ_per_mol": 17.0}, "barrier": {"path": "One step, in the reactant's spin, in which one molecule of the co-reactant binds to the centre, and passes a hydrogen to the leaving ligand's donor atom. No other mechanism was searched, and one may be faster. Any complex of the two reactants isn't calculated here. Where a Lewis acid meets a base such as NH3 or H2O, the barrier from their complex can be higher by 100 kJ/mol or more.", "search": "It's the lowest found in 24 tries with the learned potential OrbMol-v2, refined in PBE0-D3(BJ). Only the potential's own saddle, which lies close by, was followed downhill to both sides.", "check_against_measurements": "This kind of step is unchecked, as the check had no such case. A check on 9 measured activation energies (of β-hydride elimination from alkyls of B, Al and Ga, and of the decay of SiH4, Si2H6 and GeH4) missed its marks, as only 5 gave a saddle in PBE0. With ωB97M-V added for such saddles, 9 of the same cases give one, and ωB97M-V is off by a mean of 10 kJ/mol (6.3%), and most on Si2H6, whose saddle lies under its products. Its changes between like molecules are 83% off, and too few are clear for a verdict.", "from_the_separate_reactants_to_the_saddle_without_tunnelling": {"enthalpy_at_298_K_kJ_per_mol": {"ωB97M-V": 157.1, "PBE0-D3(BJ)": 144.9, "r²SCAN-D4": 123.9, "ωB97M(2)": 156.5, "CCSD(T)": 160.5}, "agreement": "The 5 values agree on its sign. They span 37 kJ/mol, or 23% of ωB97M-V's.", "its_parts_kJ_per_mol": {"ωB97M-V electronic energy": 162.9, "spin–orbit shift": -0.4, "PBE0-D3(BJ) zero-point energy": -0.7, "heating to 298 K": -4.7}, "PBE0-D3(BJ)_entropy_at_298_K_J_per_mol_K": -134, "ωB97M-V_Gibbs_energy_at_1_bar_kJ_per_mol": {"298 K": 197, "500 K": 225, "700 K": 253}, "D3(BJ)_dispersion's_part_of_PBE0's_value_kJ_per_mol": -8.2}, "saddle_in_PBE0-D3(BJ)": {"imaginary_wavenumber_cm⁻¹": 769, "breaking": [{"bond": "F–H", "length_Å": 1.367, "order": 0.21}, {"bond": "W–C", "length_Å": 2.381, "order": 0.17}], "forming": [{"bond": "C–H", "length_Å": 1.236, "order": 0.58}, {"bond": "W–F", "length_Å": 2.584, "order": 0.12}], "moving_hydrogen's_intrinsic_charge_e": 0.29, "centre's_intrinsic_charge_e": 0.92, "atoms_Å": "W 0.000 0.000 0.000; C -1.059 2.105 -0.390; C -1.995 1.138 0.042; C -1.643 0.730 1.365; C -0.463 1.437 1.720; C -0.095 2.262 0.624; H -1.017 2.544 -1.370; H -2.843 0.792 -0.525; H -2.194 0.058 2.002; H 0.049 1.374 2.664; H 0.770 2.903 0.578; C 0.394 -1.495 -1.810; C -0.949 -1.594 -1.167; C -0.824 -2.100 0.159; C 0.557 -2.244 0.435; C 1.290 -1.784 -0.660; H 0.588 -2.017 -2.754; H -1.876 -1.449 -1.697; H -1.622 -2.368 0.833; H 0.966 -2.581 1.375; H 2.366 -1.745 -0.704; H 1.588 0.581 -0.153; H 0.738 -0.374 1.454; F -0.017 0.948 -2.404; H 0.442 -0.324 -2.203"}}, "rates": {"method": "Transition-state theory for this one path, with no tunnelling or recrossing, for a free precursor molecule in 100 Pa of the co-reactant. It's capped where the step or its reverse would outrun the collisions of hard spheres 5 Å across. Where the two bind by over about 90 kJ/mol, most of the precursor can be held as their complex, and reacts more slowly than this. It's the forward rate alone, in the high-pressure limit, so a small molecule at a reactor's pressure can be far slower, and a surface far faster. The rates aren't checked against measurements, and an error of 10 kJ/mol changes one 8-fold at 300 °C. The methods share their entropies, whose error can be tenfold too, and isn't in the spread.", "200 °C": {"log10_of_the_rate_per_s": {"ωB97M-V": -14.4, "PBE0-D3(BJ)": -13.1, "r²SCAN-D4": -10.8, "ωB97M(2)": -14.4, "CCSD(T)": -14.8}, "spread_across_methods_in_powers_of_ten": 4.0, "in_ωB97M-V": {"set_by": "the saddle", "ΔH_kJ_per_mol": 156, "log10_of_the_prefactor_of_exp(−ΔH/RT)_per_s": 2.8}}, "300 °C": {"log10_of_the_rate_per_s": {"ωB97M-V": -11.4, "PBE0-D3(BJ)": -10.2, "r²SCAN-D4": -8.3, "ωB97M(2)": -11.3, "CCSD(T)": -11.7}, "spread_across_methods_in_powers_of_ten": 3.3, "in_ωB97M-V": {"set_by": "the saddle", "ΔH_kJ_per_mol": 155, "log10_of_the_prefactor_of_exp(−ΔH/RT)_per_s": 2.8}}, "400 °C": {"log10_of_the_rate_per_s": {"ωB97M-V": -9.2, "PBE0-D3(BJ)": -8.3, "r²SCAN-D4": -6.6, "ωB97M(2)": -9.2, "CCSD(T)": -9.5}, "spread_across_methods_in_powers_of_ten": 2.8, "in_ωB97M-V": {"set_by": "the saddle", "ΔH_kJ_per_mol": 155, "log10_of_the_prefactor_of_exp(−ΔH/RT)_per_s": 2.9}}}, "species": [{"species": "WCp2H2", "name": "bis(cyclopentadienyl)dihydridotungsten", "formula": "C10H12W", "spin": "singlet", "spins_tried": ["singlet", "triplet"], "starts_relaxed": {"by the learned potential": 38, "by DFT, until clearly higher": 2}, "in_PBE0-D3(BJ)": {"bonds_to_the_centre": [{"ligand": "Cp", "count": 2, "binds": "by 5 of its 5 possible donor atoms", "distances_Å": {"W–C": [2.216, 2.259, 2.26, 2.33, 2.33]}, "sum_of_those_bonds'_orders": 1.82, "ligand's_intrinsic_charge_e": -0.22}, {"ligand": "H", "count": 2, "distances_Å": {"W–H": 1.693}, "bond_order": 0.76, "relaxed_force_constant_N_per_m": 229, "ligand's_intrinsic_charge_e": -0.13}], "angles_degrees": {"Cp–W–Cp": [152], "Cp–W–H": [101], "H–W–H": [78]}, "centre's_charge_e": {"intrinsic": 0.7, "Bader": 1.53}, "dipole_moment_D": 1.36, "highest_filled_level_eV": -4.78, "orbital_gap_eV": 4.49, "zero_point_energy_kJ_per_mol": 487.9, "entropy_at_298_K_J_per_mol_K": 390, "strongest_harmonic_infrared_bands_[cm⁻¹,km/mol]": [[779, 34], [828, 71], [1015, 25], [1989, 41], [2004, 69]], "atoms_Å": "W 0.000 0.000 0.000; C -0.547 2.259 -0.166; C -1.721 1.460 -0.118; C -1.719 0.795 1.151; C -0.530 1.168 1.860; C 0.173 2.083 1.030; H -0.239 2.870 -0.998; H -2.497 1.430 -0.864; H -2.502 0.159 1.529; H -0.255 0.880 2.860; H 1.122 2.536 1.263; C 0.582 -1.743 -1.433; C -0.809 -1.774 -1.143; C -0.933 -1.992 0.268; C 0.380 -2.064 0.837; C 1.301 -1.918 -0.235; H 1.015 -1.574 -2.404; H -1.607 -1.724 -1.863; H -1.858 -2.127 0.804; H 0.632 -2.269 1.864; H 2.374 -1.905 -0.142; H 0.541 0.621 -1.479; H 1.623 0.355 0.325"}}, {"species": "HF", "name": "hydrogen fluoride", "formula": "HF", "smiles": "F", "spin": "singlet"}, {"species": "WCpH2F", "name": "(cyclopentadienyl)fluorodihydridotungsten", "formula": "C5H7FW", "spin": "singlet", "spins_tried": ["singlet", "triplet"], "starts_relaxed": {"by the learned potential": 30, "by DFT, until clearly higher": 2}, "in_PBE0-D3(BJ)": {"bonds_to_the_centre": [{"ligand": "Cp", "count": 1, "binds": "by 5 of its 5 possible donor atoms", "distances_Å": {"W–C": [2.139, 2.205, 2.206, 2.375, 2.375]}, "sum_of_those_bonds'_orders": 2.21, "ligand's_intrinsic_charge_e": -0.23}, {"ligand": "H", "count": 2, "distances_Å": {"W–H": 1.675}, "bond_order": 0.86, "relaxed_force_constant_N_per_m": 245, "ligand's_intrinsic_charge_e": -0.13}, {"ligand": "F", "count": 1, "distances_Å": {"W–F": 1.841}, "bond_order": 0.81, "relaxed_force_constant_N_per_m": 475, "ligand's_intrinsic_charge_e": -0.45}], "angles_degrees": {"Cp–W–F": [157], "Cp–W–H": [96], "F–W–H": [101], "H–W–H": [84]}, "centre's_charge_e": {"intrinsic": 0.94, "Bader": 1.73}, "dipole_moment_D": 2.78, "highest_filled_level_eV": -5.48, "orbital_gap_eV": 4.23, "zero_point_energy_kJ_per_mol": 269.4, "entropy_at_298_K_J_per_mol_K": 348, "strongest_harmonic_infrared_bands_[cm⁻¹,km/mol]": [[680, 124], [923, 73], [1012, 37], [2042, 60], [2070, 83]], "atoms_Å": "W 0.000 0.000 0.000; C 1.187 -1.727 -0.428; C 0.806 -1.157 -1.696; C -0.596 -1.363 -1.852; C -1.092 -1.986 -0.708; C -0.020 -2.195 0.208; H 2.193 -1.834 -0.050; H 1.465 -0.738 -2.439; H -1.186 -1.019 -2.685; H -2.129 -2.205 -0.513; H -0.095 -2.699 1.158; H -1.554 -0.177 0.601; H -0.758 0.830 -1.242; F 0.623 1.393 1.029"}}, {"species": "CpH", "name": "cyclopentadiene", "formula": "C5H6", "smiles": "C1=CCC=C1", "spin": "singlet"}], "run_times": ["search over shapes, conformers and spins, with the learned potential OrbMol-v2, 4 runs (2 to 23 atoms): 10 to 224 s each on 4 vCPUs (AMD EPYC, Intel Xeon).", "PBE0-D3(BJ) relaxations and vibrations, in the DFT code (23 atoms): 264 s on 16 vCPUs (AMD EPYC).", "single points in four functionals, with PBE0's charges and bond orders, in the DFT code, 2 runs (23 to 25 atoms): 144 to 276 s each on 16 vCPUs (AMD EPYC).", "PBE0-D3(BJ) relaxations and vibrations, in the DFT code, 2 runs (2 to 11 atoms): 4 to 23 s each on 4 vCPUs (AMD EPYC).", "single points in four functionals, with PBE0's charges and bond orders, in the DFT code, 2 runs (2 to 11 atoms): 9 to 40 s each on 4 vCPUs (AMD EPYC).", "PBE0-D3(BJ) relaxations and vibrations, in the DFT code (14 atoms): 370 s on 8 vCPUs (AMD EPYC).", "single points in four functionals, with PBE0's charges and bond orders, in the DFT code (14 atoms): 481 s on 8 vCPUs (AMD EPYC).", "PBE0 single points without and with spin–orbit coupling, in the DFT code, 2 runs (23 to 25 atoms): 25 to 46 s each on 8 vCPUs (AMD EPYC, Intel Xeon).", "CCSD(T) in a triple-zeta basis, and MP2 in a quadruple-zeta one, in the DFT code, 2 runs (23 to 25 atoms): 39 to 53 s each on one H200.", "PBE0 single points without and with spin–orbit coupling, in the DFT code, 3 runs (2 to 14 atoms): 3 to 32 s each on 4 vCPUs (AMD EPYC).", "CCSD(T) in a triple-zeta basis, and MP2 in a quadruple-zeta one, in the DFT code (2 atoms): 3 s on 4 vCPUs (AMD EPYC).", "CCSD(T) in a triple-zeta basis, and MP2 in a quadruple-zeta one, in the DFT code (14 atoms): 343 s on 16 vCPUs (AMD EPYC).", "CCSD(T) in a triple-zeta basis, and MP2 in a quadruple-zeta one, in the DFT code (11 atoms): 24 s on 8 vCPUs (AMD EPYC).", "search for the saddle point, with the learned potential OrbMol-v2 (25 atoms): 578 s on 4 vCPUs (AMD EPYC).", "PBE0-D3(BJ) saddle search and vibrations, in the DFT code (25 atoms): 320 s on 16 vCPUs (AMD EPYC)."]}